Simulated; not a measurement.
{"formula": "RbAuI3", "space_group": "C2/m", "property": "refractive index and optical absorption", "method": {"name": "r²SCAN+rVV10 by independent particles, moved to HSE06's gap, without excitons, local fields, phonons or spin–orbit coupling", "program": "dft", "known_error": "In our tests on 54 crystals with direct gaps over 1.2 eV, it missed the refractive index measured below the gap by 3% on average, while Abbe numbers were about a quarter too high, and absorption near the edge was often only half the measured."}, "notes": ["If p, d or f levels of Au and I form a band edge, spin–orbit coupling mixes them, which can shrink the spread between polarisations.", "Coordinates of k are in the reciprocal axes of the conventional cell."], "caution": "The crystal's structure or ground state is in some doubt; see the notes after the results.", "values": {"refractive_index_at_long_wavelengths": 2.95, "electronic_permittivity": 8.95, "refractive_index_at_589_nm": 1.69, "refractive_index_at_589_nm_by_polarisation": {"along b": 1.32, "along c": 1.42, "perpendicular to the bc plane": 2.33}, "birefringence_at_long_wavelengths": 1.22, "birefringence_at_589_nm": 1.004, "abbe_number": null, "onset_of_direct_absorption_at_1_per_μm_eV": 0.94, "onset_above_band_gap_eV": 0.07, "onset_of_direct_absorption_at_10_per_μm_eV": 1.2, "direct_absorption_at_589_nm_per_μm": 35, "efficiency_of_an_ideal_solar_cell_0.5_μm_thick_by_direct_absorption_percent": 27.3}, "structure": {"cell": {"a": 13.411, "b": 7.923, "c": 8.559, "beta": 119.11}, "sites": [["Rb", "4i", 0.2265, 0, 0.7223], ["Au", "2a", 0, 0, 0], ["Au", "2d", 0, 0.5, 0.5], ["I", "4i", 0.2221, 0, 0.1485], ["I", "8j", 0.0355, 0.2625, 0.3094]], "relaxed_in": "r²SCAN+rVV10", "starting_structure": "a measured one from the Crystallography Open Database"}, "ground_state": {"method": "r²SCAN+rVV10", "program": "dft", "energy_above_hull_meV_per_atom": 0, "magnetic_order": "none"}, "notes_on_the_results": {"notes": ["Every transition is moved up by 0.29 eV, which makes the least direct gap 0.94 eV, as in HSE06. The band gap in HSE06 is 0.86 eV, and without phonons nothing is absorbed between the two.", "The transition across r²SCAN+rVV10's least direct gap, at a point near k = (0.01, 0.48, 0), is allowed: its Kane energy 2|p|²/m is 2.46 eV, as a mean over polarisations.", "Some polarisation reaches 1 per μm at 0.94 eV, and at 1.48 eV all of them do, a spread of 0.54 eV. The first polarisation lies along c and the last nearly perpendicular to the bc plane, 88° apart.", "Up to 8 eV, the mean ε₂, smoothed, has peaks of 12 at 1.7 eV and 5.4 at 7.5 eV.", "Light of 589 nm lies above the direct gap, so the index there is the real part of a complex one, which we haven't tested and which can change fast with the wavelength. The mean index doesn't rise from 656 nm to 486, where it is 2.39 and 1.56, so it has no Abbe number.", "The mean indices, the absorption, its onsets and the efficiency are from n and k averaged over the three principal polarisations, whose permittivities are the eigenvalues of the complex tensor. The electronic permittivity is the mean of those eigenvalues in the static limit, and so needn't be the mean index squared. At 589 nm the three polarisations have indices of 1.32, 1.46 and 2.27, and coefficients 4πk/λ of 54, 46 and 6.0 per μm. The principal polarisations aren't all linear here, so their indices differ from those of linear ones, which give the birefringence. The onsets that are given for single polarisations are for linear ones, which needn't be these. Where the polarisations differ much, a real film or powder can be far from their mean, depending on its grains' size and orientation. Strong transitions at lower photon energies push at least one polarisation's ε₁ near or below zero there. Local fields and those transitions' lifetimes would move and weaken that resonance, so the values at this wavelength are only rough.", "Sunlight (AM1.5G) offers 52.1 mA/cm² above the band gap of 0.86 eV, of which a film 500 nm thick on a mirror, with no reflection at its front, absorbs 51.3 by direct transitions. With only the radiative loss of a perfect absorber with that gap, a film's efficiency would be 27.3%.", "Spin–orbit coupling, which is left out, narrows the band gap by 0.08 eV, but hardly changes the least direct one.", "The onsets share the error of HSE06's gap. In our one test on a compound with trivalent Cu, Ag or Au, the mixed-valent AgO, HSE06's gap was a few tenths of an eV narrower than the measured one. But that measurement is probably of its wider, direct gap, so the test may show no error. HSE06 often overstates other metals' gaps between d levels.", "The remaining notes are on the crystal's structure and ground state.", "In our tests on compounds of Rh, Ir, Pd, Pt or Au with oxygen or a halogen, so narrow a gap in r²SCAN+rVV10 was typically 45 to 65% narrower than HSE06's, which may itself be too wide."]}, "run_times": {"this_property": ["HSE06 single point with band energies (10 atoms, 48 k-points, bands at 9 k-points): 47 s on 32 vCPUs (AMD EPYC).", "r²SCAN+rVV10 single point with independent-particle optics, 2 runs (10 atoms, 84 k-points): 59 s (1 k-point for the optics, 18 empty bands) and 25 min (67 empty bands) on 4 vCPUs (AMD EPYC).", "Together these used 2.2 vCPU-hours."]}}